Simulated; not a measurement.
{"formula": "NiAu2GeO4", "space_group": "P2/m", "property": "refractive index and optical absorption", "method": {"name": "r²SCAN+U by independent particles, moved to HSE06's gap, without excitons, local fields, phonons or spin–orbit coupling", "program": "dft", "known_error": "We have no test on magnets, and in our tests on 54 other crystals with direct gaps over 1.2 eV, it missed the refractive index measured below the gap by 3% on average."}, "notes": ["Those differ slightly, which adds to the error of any difference between the runs, and can by itself fail a check.", "Spin–orbit coupling, which is left out, may change the gap and this spectrum.", "HSE06 can hold up moments and open a false gap in a compound that is really a metal, as many with one d electron or a mixed valence are.", "The onsets share the error of HSE06's gap. In our tests on 44 magnetic insulators of 3d metals, HSE06 missed the measured gap, mostly an edge of absorption, by 0.7 eV on average, and was usually too wide.", "The remaining notes are on the crystal's structure and ground state.", "The ground state's two gaps alone don't show whether spin–orbit coupling has inverted the bands.", "In our tests on oxides of divalent Mn or Ni, the gap in r²SCAN with a U was mostly too narrow, by up to 1.8 eV.", "r²SCAN+U can choose the wrong magnetic order, or give one to a crystal that really has none."], "caution": "Some of these results are doubtful; see the notes after them.", "structure": {"cell": {"a": 5.226, "b": 2.977, "c": 6.428, "beta": 107.55}, "sites": [["Ni", "1a", 0, 0, 0], ["Au", "1f", 0, 0.5, 0.5], ["Au", "1g", 0.5, 0, 0.5], ["Ge", "1e", 0.5, 0.5, 0], ["O", "2m", 0.4096, 0, 0.161], ["O", "2n", 0.1369, 0.5, 0.8411]], "relaxed_in": "r²SCAN+U (U = 2.4 eV on Ni)", "starting_structure": "a calculated one, made by putting other elements into a structure from the Materials Project or the Crystallography Open Database and relaxing it with the learned potential PET-OMat"}, "values": {"refractive_index_at_long_wavelengths": 2.66, "electronic_permittivity": 7.06, "refractive_index_at_589_nm": 2.89, "refractive_index_at_589_nm_by_polarisation": {"perpendicular to the ab plane": 2.46, "along a": 3.07, "along b": 3.09}, "birefringence_at_long_wavelengths": 0.404, "birefringence_at_589_nm": 0.63, "abbe_number": null, "onset_of_direct_absorption_at_1_per_μm_eV": 2.55, "onset_above_band_gap_eV": 1.63, "onset_of_direct_absorption_at_10_per_μm_eV": 2.97, "direct_absorption_at_589_nm_per_μm": 0.59, "efficiency_of_an_ideal_solar_cell_0.5_μm_thick_by_direct_absorption_percent": 12.0}, "ground_state": {"method": "r²SCAN+U", "program": "dft", "energy_above_hull_meV_per_atom": 22, "magnetic_order": "antiferromagnetic"}, "notes_on_the_results": {"notes": ["Every transition is moved up by 0.74 eV, which makes the least direct gap 1.06 eV, as in HSE06. The band gap in HSE06 is 0.92 eV, and without phonons nothing is absorbed between the two.", "The transition across r²SCAN+U's least direct gap is forbidden or nearly so: its Kane energy 2|p|²/m is under 0.01 eV. The first transition at that point whose mean Kane energy is 1 eV or more lies 2.12 eV higher.", "Direct absorption that is under 1 per μm, but can still matter in a thick piece, begins at the least direct gap of 1.06 eV.", "Some polarisation reaches 1 per μm at 1.18 eV, and at 2.74 eV all of them do, a spread of 1.56 eV. The first polarisation lies at 33° from a and the last along b, 90° apart.", "Up to 8 eV, the mean ε₂, smoothed, has a peak of 9.9 at 4.0 eV.", "Light of 589 nm lies above the direct gap, so the index there is the real part of a complex one, which we haven't tested and which can change fast with the wavelength. The mean index rises by 0.2708 from 656 to 486 nm, for an Abbe number of 7.0, which doesn't count, since the crystal absorbs at or near those wavelengths.", "Sunlight (AM1.5G) offers 52.0 mA/cm² above the band gap of 0.92 eV, of which a film 500 nm thick on a mirror, with no reflection at its front, absorbs 21.3 by direct transitions. With only the radiative loss of a perfect absorber with that gap, a film's efficiency would be 12.0%. That is as uncertain as the absorption near the edge.", "The shift exceeds the gap that it corrects, so the strength of the absorption near the edge is uncertain. Where that absorption is strong, the index is uncertain too, even at long wavelengths. In a magnet one shift for all transitions is crude, and those within an ion's own shell, which colour many such crystals, are missing. If p, d or f levels of Au form a band edge, spin–orbit coupling mixes them, which can brighten a weak or forbidden transition, though not one that parity forbids, and can shrink the spread between polarisations."]}, "run_times": {"this_property": ["HSE06 single point with band energies (16 atoms, 36 k-points, bands at 4 k-points, spin-polarised): 50 s on 16 vCPUs (AMD EPYC).", "PBEsol+U single point, 2 runs (16 atoms, 18 k-points, spin-polarised): 9 to 13 s each on 4 vCPUs (AMD EPYC).", "PBEsol+U search for the lowest filling of the orbitals (16 atoms, 18 k-points, spin-polarised, light settings): 11 s on 4 vCPUs (AMD EPYC).", "HSE06 single point with band energies (16 atoms, 36 k-points, bands at 4 k-points, spin-polarised): 67 min on 16 vCPUs (AMD EPYC).", "r²SCAN+U single point with independent-particle optics, 2 runs (16 atoms, 462 k-points, spin-polarised): 57 s (1 k-point for the optics, 29 empty bands) and 30 min (54 empty bands) on 16 vCPUs (AMD EPYC).", "Together these used 27 vCPU-hours."]}}